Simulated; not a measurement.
{"formula": "Ag3PO4", "space_group": "R3c", "property": "band gap", "method": {"name": "HSE06, without phonons or spin–orbit coupling, but for the values that name the coupling", "program": "dft", "known_error": "In our tests on 80 compounds of Cu or Ag, HSE06 missed the measured gap by 0.35 eV on average, and was usually too narrow."}, "notes": ["Coordinates of k are in the reciprocal axes of the conventional cell."], "caution": "The crystal's structure or ground state is in some doubt; see the notes after the results.", "values": {"band_gap_eV": 2.02, "gap_type": "indirect", "valence_top_at": "zone-boundary point k = (0, 0.5, 1)", "conduction_bottom_at": "Γ", "least_direct_gap_eV": 2.18, "least_direct_gap_at": "Γ", "band_gap_with_spin_orbit_eV": 2.01}, "structure": {"cell": {"a": 8.51, "c": 10.457}, "sites": [["Ag", "18b", 0.0337, 0.2652, 0], ["P", "6a", 0, 0, 0.2318], ["O", "6a", 0, 0, 0.0815], ["O", "18b", 0.087, 0.1984, 0.2785]], "relaxed_in": "r²SCAN", "starting_structure": "a calculated one from the Alexandria database"}, "ground_state": {"method": "r²SCAN", "program": "dft", "energy_above_hull_meV_per_atom": 10, "band_gap_eV": 0.94, "magnetic_order": "none"}, "notes_on_the_results": {"notes": ["The gap with spin–orbit coupling is HSE06's, less the 0.01 eV that the coupling takes from the gap in r²SCAN on this structure.", "The remaining notes are on the crystal's structure and ground state.", "The crystal lies 10 meV per atom above another structure of this formula, one built by analogy with a form of Ag₃VO₄, in space group C2/c."]}, "run_times": {"this_property": ["HSE06 single point with band energies (16 atoms, 80 k-points, bands at 1 k-point): 42 s on 16 vCPUs (AMD EPYC).", "r²SCAN+SOC single point with band energies (16 atoms, 80 k-points, with a search for the band edges over many further k-points): 43 s on 16 vCPUs (AMD EPYC).", "Together these used 23 vCPU-minutes.", "Of these, the runs added for a study of the band edges with spin–orbit coupling (methods run: r²SCAN+SOC) used 11 vCPU-minutes.", "A calculation may also rest on runs that weren't added for it."]}}